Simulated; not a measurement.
{"formula": "Tm2O2S", "space_group": "P-3m1", "property": "electric field gradients and quadrupole couplings", "method": {"name": "r²SCAN", "program": "our DFT code", "known_error": "In our tests on 74 crystals, 83 quadrupole couplings of various elements lay typically 10% from the measured ones, and within 25% four times in five, though small ones can be far off."}, "notes": ["The gradients are for atoms at rest. Vzz is the tensor's principal value of largest size. A coupling is the size of eQVzz/h, for the isotope's tabulated quadrupole moment Q (Stone, IAEA, INDC(NDS)-0833, 2021).", "Any hyperfine field from the 4f moments of Tm is left out.", "The remaining notes are on the crystal's structure and ground state.", "Tm is calculated as trivalent, with its 4f electrons held in the core, so their moment and levels are left out. Its PAW file is pslibrary's, regenerated with an added f projector that was set by agreement with VASP.", "Tm's empty 4f level may really lie below the conduction band, and narrow the gap.", "The gap in r²SCAN is usually too narrow, unless a real 4f level lies inside it."], "caution": "The crystal's structure or ground state is in some doubt; see the notes after the results.", "structure": {"cell": {"a": 3.714, "c": 6.49}, "sites": [["Tm", "2d", "1/3", "2/3", 0.284], ["O", "2d", "1/3", "2/3", 0.6289], ["S", "1a", 0, 0, 0]], "relaxed_in": "r²SCAN", "starting_structure": "a measured one from the Crystallography Open Database"}, "values": {"sites": {"Tm": {"Vzz_1e21_V_per_m2": null}, "O": {"Vzz_1e21_V_per_m2": -1.71, "asymmetry": 0.0, "Vzz_axis": "along c (towards a neighbouring Tm)", "isotope": "17O", "quadrupole_coupling_size_MHz": 1.06, "highest_NQR_line_MHz": 0.318}, "S": {"Vzz_1e21_V_per_m2": 1.87, "asymmetry": 0.0, "isotope": "33S", "quadrupole_coupling_size_MHz": 3.14, "highest_NQR_line_MHz": 1.57}}}, "ground_state": {"method": "r²SCAN", "program": "our DFT code", "energy_above_hull_meV_per_atom": 0, "magnetic_order_without_4f_moments": "none"}, "notes_on_the_results": {"notes": ["In 10²¹ V/m², Vzz comes out as +2.95 (asymmetry 0.00) at Tm. That isn't given as a value, since the 4f electrons are frozen as a round shell, which leaves out their own gradient.", "By Löwdin's projections, O's p orbital along the axis of Vzz holds 1.68 electrons, and the two across it 1.65 each on average. These counts move charge from anions to cations, so they compare only between sites with like neighbours, and to about 0.03 electron. In our tests an imbalance of under 0.2 electron followed the gradient poorly.", "The remaining notes are on the crystal's structure and ground state.", "Learned potentials relaxed some other structures of this formula and put them higher, and DFT didn't calculate them, so one may still be lower."]}, "run_times": {"this_property": ["Our DFT code, r²SCAN single point with electric field gradients (5 atoms, 576 k-points): 5 s on 4 vCPUs (AMD EPYC).", "Our DFT code, r²SCAN single point (5 atoms, 576 k-points): 5 s on 4 vCPUs (AMD EPYC).", "Together these used 40 vCPU-seconds."]}}